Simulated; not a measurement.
{"formula": "ZnGa2GeN4", "space_group": "I-42m", "property": "elastic stiffness", "method": {"name": "r²SCAN, from the stresses under strains of about 1% with the atoms relaxed, at 0 K", "program": "dft", "known_error": "In our tests of r²SCAN on semiconductors and insulators without moments, the bulk modulus was typically 6% from the measured one (167 crystals), and the shear modulus 4%, mostly too high (57)."}, "notes": ["The constants are the independent ones, in Voigt's notation, with x along a and y in the plane of a and b.", "The first three moduli are a polycrystal's, as Hill's means of Reuss's and Voigt's bounds, and they give the sound speeds and the Debye temperature. The hydrostatic bulk modulus is a single crystal's, in the limit of zero pressure. The minimum conductivity is Cahill's estimate of what vibrations alone would carry in the same solid fully disordered, at high temperature, and isn't the crystal's.", "An elastically stable crystal can still have unstable vibrations.", "The remaining notes are on the crystal's structure and ground state.", "The gap in r²SCAN is typically 20 to 30% too narrow, by our tests."], "values": {"bulk_modulus_GPa": 192, "shear_modulus_GPa": 108, "young_modulus_GPa": 273, "poisson_ratio": 0.26, "elastically_stable": true, "elastic_constants_GPa": {"C11": 278, "C12": 146, "C13": 152, "C33": 275, "C44": 156, "C66": 151}, "density_g_per_cm3": 6.1, "hydrostatic_bulk_modulus_GPa": 192, "bulk_modulus_bounds_GPa": [192, 192], "shear_modulus_bounds_GPa": [98.0, 118], "universal_anisotropy_index": 1.0, "bulk_over_shear_modulus": 1.78, "young_moduli_along_x_y_z_GPa": [174, 174, 166], "linear_compressibilities_along_x_y_z_per_TPa": [1.74, 1.74, 1.71], "longitudinal_sound_speed_km_per_s": 7.42, "transverse_sound_speed_km_per_s": 4.21, "mean_sound_speed_km_per_s": 4.68, "debye_temperature_K": 620, "minimum_lattice_thermal_conductivity_W_per_m_K": 1.7}, "structure": {"cell": {"a": 4.524, "c": 8.867}, "sites": [["Zn", "2a", 0, 0, 0], ["Ga", "4d", 0, 0.5, 0.25], ["Ge", "2b", 0, 0, 0.5], ["N", "8i", 0.234, 0.234, 0.3748]], "relaxed_in": "r²SCAN", "starting_structure": "a calculated one from the Alexandria database"}, "ground_state": {"method": "r²SCAN", "program": "dft", "energy_above_hull_meV_per_atom": 6, "magnetic_order": "none"}, "run_times": {"this_property": ["r²SCAN relaxation in a fixed cell for the elastic constants (8 atoms, 200 k-points, 6 steps): 24 s on 16 vCPUs (Intel Xeon).", "r²SCAN relaxation in a fixed cell for the elastic constants, 3 runs (8 atoms, 200 k-points): from 78 s (6 steps) to 92 s (5 steps) on 4 vCPUs (AMD EPYC), summing to 4.2 min.", "Together these used 23 vCPU-minutes."]}}